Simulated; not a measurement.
{"property": "core-level binding energies and their shifts (XPS)", "surface": "α-quartz SiO₂(0001) with 9.7 geminal silanols per nm²", "species": "MoOCl4 (tetrachlorooxomolybdenum), adsorbed whole. Its Mo is bonded to 1 O of the surface. It accepts 1 hydrogen bond.", "series": ["Core levels after adsorption of compounds of Mo on α-quartz SiO₂(0001) with 9.7 geminal silanols per nm², changing the ligands", "Core levels after adsorption of MoOCl4 on hydroxylated SiO₂, changing its form and face"], "slab": "The slab was cut from the bulk crystal, with five planes of Si. Its lowest layers are held at the bulk's places, and their cut bonds are capped with OH. Its top was annealed with the learned potential PET-MAD-S 1.6, and r²SCAN+rVV10 then chose among several forms. Here its cell has 35 Si, 85 O, 28 H, Mo and 4 Cl in all, on 1.44 nm², which makes 0.70 of the added species per nm².", "definition": "A binding energy is the energy that takes one electron out of that atom's core shell, with the other electrons relaxed and the nuclei held, as in the main line of an X-ray photoelectron spectrum (XPS). It counts from the clean face's vacuum level, with the substrate's own lines held where they are on the clean face, as spectra are aligned in practice. A measured spectrum counts from the sample's Fermi level, and so lies several eV lower, so it's the distances between the lines here, the substrate's included, that compare with one. A shift is this line less the other, so that a positive one is a higher binding energy. Its initial-state part is the change in the depth of the shell's Kohn–Sham level without a hole, and its final-state part is the rest, which is negative where the hole is better screened. Satellites, multiplets and vibrations are left out.", "method": "Plane-wave PAW DFT in VASP 6.6.1, in r²SCAN, HSE06 and PBEsol, all on that one structure, with a cutoff of 450 eV, real-space projectors, Gaussian smearing of 0.05 eV, the Γ point, and the Coulomb kernel cut off across the vacuum. The PAW files are Si_GW, O, H, Mo_sv and Cl_GW. Each energy is the difference of two self-consistent total energies, with and without the hole (ΔSCF). The hole is spherical and has no spin, and the rest of the core is frozen. The runs have no spin. The electron leaves the slab. Our own classical correction turns the thin slab, with a hole in every cell, into a thick solid with one hole. It treats the hole as a charge in a layered dielectric (after Komsa and Pasquarello, Phys. Rev. Lett. 110, 095505, 2013), whose permittivity is the slab's own answer to a field in r²SCAN. With a hole the bands' fillings are held, with few or no empty bands, so VASP's warnings of too few bands and of their order are expected. The energy is minimised until a step gains under 3 meV, or for at most 16 steps (twice, if those still gain over 30), in PBEsol from the ground state's orbitals, and then in each other functional from the last one's. That aims at the state which grows out of the ground state, though where the hole pulls an empty level down, electrons can drift into it. Charges are Bader's, from critic2, and count the hole's own. They're only a rough guide to a shift, since a hole makes its atom's basin swell, and the border between two atoms of one element moves easily. So a species' gain of Bader electrons overstates what the hole draws from the slab, most of all where its atom is bonded to the surface. A bond here is a distance within about 0.4 Å of the sum of two covalent radii.", "scale": "", "known_errors": "Our lab check was on OH, water and small molecules on oxides, half of them on TiO₂. r²SCAN missed 14 measured shifts between two lines of one element in one sample by 0.30 eV on average, or 11% of their mean size (HSE06 by 0.31 eV and PBEsol by 0.29 eV), and by 1.1 at most, and had the right sign in 14 of the 14 of 0.2 eV or more. It missed 4 distances between lines of unlike elements by 0.34 eV on average, or 0.16% (HSE06 by 0.26 eV and PBEsol by 0.53 eV), and by 0.5 at most. That met our own marks. It had no case like this one, with such a species on this sort of substrate, so these values' errors may be larger. A transition metal's own line in a compound is less sure: r²SCAN missed 6 measured shifts of Ti, Cr, Fe and Co between gases by 0.45 eV on average, or 18% (HSE06 by 0.30 eV). The scale of Mo is set in a metallic crystal, and carries over to other materials less well. On such scales r²SCAN's binding energies of gases were off from measurements by -0.1 to +0.1 eV for Sn, -1.2 to -0.3 eV for Ti, -1.1 to -0.3 eV for Cr, +0.3 to +0.4 eV for Fe and +0.2 to +0.9 eV for Co (at most 0.3%), and no other element was tested. A distance between such a line and another element's has that error too, and shifts between like compounds should be surer. On the molecules by which we chose the PAW files, r²SCAN's shifts differed on average from those of all-electron PySCF, whose whole core relaxes, by 0.17 eV for Mo (3%; 4 molecules; 0.04 eV in the final-state part alone), 0.09 eV for Cl (3%; 7 molecules; 0.03 eV in the final-state part alone), 0.03 eV for O (2%; 8 molecules; 0.05 eV in the final-state part alone) and 0.18 eV for Si (7%; 6 molecules; 0.11 eV in the final-state part alone). In tests on a few insulators and semiconductors, a line moved by 0.03 eV on average and 0.16 at most with the holes twice as far apart, at the same coverage (21 holes, in PBEsol); by 0.03 eV on average and 0.10 at most with a thicker slab (9 holes, in PBEsol); by 0.01 eV on average and 0.08 at most with a finer k-mesh (15 holes, in PBEsol); by 0.03 eV on average and 0.13 at most with a cutoff of 600 eV and exact projectors (9 holes, in r²SCAN). Between our thin slabs of one compound, the distance of the substrate's own lines from each other varies by up to about 0.4 eV (0.7 in SrTiO₃). No shift of a surface species from a free molecule was checked against measurements, and such a one also has the error of the face's vacuum level. The lines are for this coverage, and include the field of the species in the other cells. In three PBEsol tests outside metals, a quarter of the coverage moved a line by 0.14 to 0.37 eV, or 14 to 27% of the species' change to the vacuum level. A line also depends on its structure: bonds 0.02 Å shorter moved one molecule's Hf 4f by 0.22 eV.", "substrate": {"about": "Its own lines are of a hole on one atom near the clean slab's middle, which is only 5 Å under its outermost atoms, moved by their initial-state shifts to the mean of that element's atoms there.", "binding_energy_eV": {"Si 2p3/2": {"r²SCAN": 108.69, "HSE06": 108.74, "PBEsol": 108.44}, "O 1s": {"r²SCAN": 538.0, "HSE06": 537.98, "PBEsol": 537.98}}, "electronic_permittivity_in_the_slab's_middle_in_r²SCAN": 2.4, "change_of_the_vacuum_level_from_the_clean_face's_in_r²SCAN_eV": 0.16}, "lines": [{"line": "Mo 3d5/2", "atom": "Mo1", "which_is": "Mo in MoOCl4, bonded to O and 4 Cl, and to O of the surface", "atoms_like_it_with_itself": 1, "bond_lengths_ang": {"O": [1.65], "Cl": [2.29, 2.29, 2.32, 2.35], "surface O": [2.47]}, "height_over_the_clean_face's_outermost_heavy_atom_ang": 2.7, "rerun": "So r²SCAN and HSE06 were run again from r²SCAN's own ground state, which stops sooner, with less of that transfer, and those are the values here. Where a transfer is real, the first value may be the better one. PBEsol's correction for the images takes the new dipole too. At first r²SCAN gave 239.01 eV.", "doubt": "Its energy was slow to settle, probably as electrons drifted into a level that the hole pulls down. So every functional's value may include some or all of that transfer, and a measured line may be split, or lie higher. The functionals differ by over 1 eV, which is far more than usual.", "binding_energy_eV": {"r²SCAN": 239.28, "HSE06": 240.0, "PBEsol": 238.64}, "shifts": [{"from": "free MoOCl4's Mo bonded to O and 4 Cl", "eV": {"r²SCAN": -0.8, "HSE06": -0.79, "PBEsol": -0.89}, "initial-state_part_in_r²SCAN_eV": -0.01, "final-state_part_in_r²SCAN_eV": -0.79}], "in_r²SCAN": {"bader_charge_without_and_with_the_hole_e": [2.42, 2.05], "species'_gain_of_bader_electrons_with_the_hole": 0.17, "correction_for_the_hole's_images_already_included_eV": 2.65}}, {"line": "Cl 2p3/2", "atom": "Cl2", "which_is": "Cl in MoOCl4, bonded to Mo", "atoms_like_it_with_itself": 4, "bond_lengths_ang": {"Mo": [2.32]}, "height_over_the_clean_face's_outermost_heavy_atom_ang": 2.0, "binding_energy_eV": {"r²SCAN": 204.92, "HSE06": 204.97, "PBEsol": 204.89}, "shifts": [{"from": "free MoOCl4's Cl bonded to Mo", "eV": {"r²SCAN": -0.87, "HSE06": -0.87, "PBEsol": -0.92}, "initial-state_part_in_r²SCAN_eV": -0.15, "final-state_part_in_r²SCAN_eV": -0.72}], "in_r²SCAN": {"bader_charge_without_and_with_the_hole_e": [-0.45, 0.1], "species'_gain_of_bader_electrons_with_the_hole": 0.08, "range_of_the_like_atoms'_initial-state_shifts_from_this_one_eV": [-0.1, 0.03], "correction_for_the_hole's_images_already_included_eV": 2.63}}, {"line": "O 1s", "atom": "O3", "which_is": "O in MoOCl4, bonded to Mo", "atoms_like_it_with_itself": 1, "bond_lengths_ang": {"Mo": [1.65]}, "height_over_the_clean_face's_outermost_heavy_atom_ang": 4.3, "doubt": "Its energy was slow to settle, probably as electrons drifted into a level that the hole pulls down. So every functional's value may include some or all of that transfer, and a measured line may be split, or lie higher. ", "binding_energy_eV": {"r²SCAN": 538.12, "HSE06": 538.29, "PBEsol": 538.05}, "shifts": [{"from": "the substrate's own line", "eV": {"r²SCAN": 0.11, "HSE06": 0.31, "PBEsol": 0.07}, "initial-state_part_in_r²SCAN_eV": 1.86, "final-state_part_in_r²SCAN_eV": -1.75}, {"from": "free MoOCl4's O bonded to Mo", "eV": {"r²SCAN": -1.0, "HSE06": -0.94, "PBEsol": -1.06}, "initial-state_part_in_r²SCAN_eV": -0.17, "final-state_part_in_r²SCAN_eV": -0.83}], "in_r²SCAN": {"bader_charge_without_and_with_the_hole_e": [-0.64, -0.44], "species'_gain_of_bader_electrons_with_the_hole": 0.13, "correction_for_the_hole's_images_already_included_eV": 2.66}}, {"line": "O 1s", "atom": "O4", "which_is": "surface O bonded to H and Si, and to Mo of the species", "atoms_like_it_with_itself": 1, "bond_lengths_ang": {"H": [0.98], "Si": [1.66], "species Mo": [2.47]}, "hydrogen_bonds": ["donated to O, 1.92 Å from the H"], "height_over_the_clean_face's_outermost_heavy_atom_ang": 0.2, "binding_energy_eV": {"r²SCAN": 538.68, "HSE06": 538.69, "PBEsol": 538.57}, "shifts": [{"from": "the substrate's own line", "eV": {"r²SCAN": 0.67, "HSE06": 0.7, "PBEsol": 0.59}, "initial-state_part_in_r²SCAN_eV": 0.63, "final-state_part_in_r²SCAN_eV": 0.04}], "in_r²SCAN": {"bader_charge_without_and_with_the_hole_e": [-1.49, -0.91], "correction_for_the_hole's_images_already_included_eV": 2.46}}], "agreement_of_the_functionals": {"shifts_whose_sign_they_agree_on": 4, "shifts_whose_sign_they_disagree_on": 0, "other_shifts_within_0.1_eV_of_zero_in_one_or_more": 1, "their_mean_span": "0.12 eV, or 18% of the shifts' mean size"}, "clean_face's_top_atoms'_binding_energies_in_r²SCAN_eV": ["O bonded to H and Si, 0.3 Å deep: 538.32", "O bonded to 2 Si, 1.5 Å deep: 538.17", "O bonded to 2 Si, 2.3 Å deep: 538.12"], "structure": {"about": "In Å, with z along the outward normal. The atoms with lines are numbered, and the rest of the species and the slab's nearest atoms follow.", "cell_ang": [[12.878, 0.0, 0.0], [-6.439, 11.153, 0.0], [0.0, 0.0, 24.0]], "atoms": ["Mo1 0.00 0.00 0.00", "Cl2 1.94 1.05 -0.70", "O3 0.09 0.29 1.62", "O4 -0.20 -0.20 -2.46", "Cl -1.98 -1.14 -0.11", "Cl 1.11 -2.00 -0.09", "Cl -1.19 1.95 -0.56", "H -1.16 -0.16 -2.69", "Si 0.80 -0.68 -3.69", "H 0.07 2.51 -2.32", "O -0.17 -0.88 -4.97", "O 1.68 -1.94 -3.20", "O 1.93 0.39 -4.12", "H 1.26 -2.76 -2.85", "O -3.04 -0.23 -3.05", "H -3.46 -1.08 -2.80", "H 2.58 3.36 -2.63", "O 0.55 3.00 -2.99", "O -1.66 -2.82 -4.16", "H 4.77 0.53 -2.73", "H 3.49 -1.44 -2.69", "O 3.53 3.56 -2.64", "O 0.81 -4.47 -2.64", "O -3.83 -2.83 -2.66"]}, "run_times": ["the ground state of a slab in VASP, in PBEsol and then r²SCAN and then HSE06, with its answer to a field (153 atoms): 2,656 s on 16 vCPUs (AMD EPYC).", "a core hole of a slab in VASP, in PBEsol and then r²SCAN and then HSE06, 4 runs (153 atoms): 1,442 to 1,884 s each on 16 vCPUs (AMD EPYC, Intel Xeon).", "a core hole of a slab in VASP, in r²SCAN and then HSE06 (153 atoms): 3,108 s on 16 vCPUs (Intel Xeon)."]}